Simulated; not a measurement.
{"formula": "Zr2AgIn", "space_group": "I4/mmm", "property": "orbital make-up of the electronic states", "method": {"name": "r²SCAN, with Löwdin's projections of the states", "program": "our DFT code", "known_error": "In our tests on 61 crystals, our DFT code and VASP agreed within 0.05 eV on a centre and 1 point on a share nine times in ten, but another choice of orbitals often changes a share by 10 to 60% of itself, and typically moves a centre by 0.1 eV, or by 0.3 for an early metal's d and 0.7 for a metal's p."}, "notes": ["Our DFT code projects the states on free atoms' orbitals, made orthogonal by Löwdin's method, and our own script averages over energy, so counts and shares are approximate.", "A shell's centre is the mean energy of the middle 80% of its filled states, over all its element's atoms, and its marks are the means around their 10% and 90% points. Its count includes its share of the bonds, so a formally empty shell has one too.", "Energies are from the Fermi level, and states are counted down to −12 eV, or −17 for Zr 4d, In 5s and In 5p. A shell may have gaps between its marks, so its centre is a mean and needn't be a level. Weight in a distant band can pull a mark far out, and the centre too.", "Densities of states are of both spins, and are converged to about 5%, except beside narrow peaks and in dips. Those at the Fermi level are averaged over about 0.1 eV, so beside a steep edge they take in its tail.", "The rest of the states lies in shells that aren't named, such as most elements' outer s, or in no orbital, as between the atoms. Most metals' empty p shells aren't projected on, so their neighbours' counts and shares take in part of that weight.", "These states are calculated without spin–orbit coupling, which would split In 5p."], "caution": "The crystal's structure or ground state is in some doubt; see the notes after the results.", "structure": {"cell": {"a": 4.428, "c": 8.577}, "sites": [["Zr", "4d", 0, 0.5, 0.25], ["Ag", "2a", 0, 0, 0], ["In", "2b", 0, 0, 0.5]], "relaxed_in": "r²SCAN", "starting_structure": "a calculated one from the Alexandria database"}, "values": {"filled_shells": {"Zr 4d": {"electrons_per_atom": 3.1, "centre_eV": -1.65, "lower_mark_eV": -4.8, "upper_mark_eV": -0.3}, "Ag 4d": {"electrons_per_atom": 9.7, "centre_eV": -5.1, "lower_mark_eV": -5.4, "upper_mark_eV": -4.2}, "In 5s": {"electrons_per_atom": 1.2, "centre_eV": -6.08, "lower_mark_eV": -7.4, "upper_mark_eV": -2.8}, "In 5p": {"electrons_per_atom": 2.6, "centre_eV": -2.39, "lower_mark_eV": -5.0, "upper_mark_eV": -0.6}}, "states_at_the_fermi_level_per_eV_per_atom": 0.62, "mean_states_per_eV_per_atom_in_ranges_from_the_fermi_level": {"−1.5 to 0 eV": 0.8, "−0.3 to 0 eV": 0.66, "0 to 0.3 eV": 0.7, "0 to 1.5 eV": 0.6}, "shares_at_the_fermi_level_percent": {"Zr 4d": 79, "In 5p": 11, "Ag 4d": 4, "the rest": 7}, "states_at_the_fermi_level_per_eV_per_atom_of_its_element": {"Zr 4d": 0.98, "Ag 4d": 0.089, "In 5s": 0.006, "In 5p": 0.27}}, "ground_state": {"method": "r²SCAN", "program": "our DFT code", "energy_above_hull_meV_per_atom": 52, "magnetic_order": "antiferromagnetic", "kind_of_order_is_decided_in_this_method": false}, "notes_on_the_results": {"notes": ["Within 1.5 eV of the Fermi level the density of states, per eV and atom and averaged over about 0.1 eV, is highest (0.92) at −0.40 eV. It stays above half of that from −2.28 to +0.97 eV, which reaches beyond those 1.5 eV. Within 1.5 eV of the Fermi level it is lowest (0.41) at +1.15 eV.", "The remaining notes are on the crystal's structure and ground state.", "The magnetic order is undecided, since the lowest states are too close to rank with confidence. DFT often gives a metal weak moments that the real one lacks, so this one's may not be real."]}, "run_times": {"this_property": ["Our DFT code, r²SCAN single point with density of states (8 atoms, 256 k-points, 1,800-point k-mesh for the density of states, spin-polarised): 55 s on 16 vCPUs (AMD EPYC)."]}}